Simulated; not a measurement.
{"formula": "CsMnICl2", "space_group": "R-3m", "property": "electric field gradients and quadrupole couplings", "method": {"name": "r²SCAN+U+rVV10 (U = 1.7 eV on Mn)", "program": "dft", "known_error": "In our tests on 74 crystals, none a known magnet or with a U, 83 quadrupole couplings lay typically 10% from the measured ones, but small ones can be far off, and in four salts with nearly degenerate d orbitals Fe's Mössbauer splittings were mostly 1.6 to 3 times too large."}, "notes": ["The gradients are for atoms at rest. Vzz is the tensor's principal value of largest size. A coupling is the size of eQVzz/h, for the isotope's tabulated quadrupole moment Q (Stone, IAEA, INDC(NDS)-0833, 2021). A site's number counts its element's sites in the structure's order.", "Spin–orbit coupling is left out, which can move the gradients at and beside I. In our tests it moved some heavy elements' by next to nothing, and Bi's in Bi₂Se₃ by over half.", "The gradients are those of the magnetic state, whose order, uneven filling of the orbitals or slight distortion can give a site a gradient or an asymmetry that the structure's symmetry forbids. Where it makes a site's atoms differ, the largest is given. An NQR line leaves out the hyperfine field of that order, which would split it.", "The remaining notes are on the crystal's structure and ground state.", "In our tests on five chlorides and bromides, the gap in r²SCAN with a U was up to 1.5 eV too narrow.", "With spin–orbit coupling a gap in r²SCAN+U+rVV10 is usually too narrow, so it needn't be nearer the real one than the gap without.", "r²SCAN+U+rVV10 can choose the wrong magnetic order, or give one to a crystal that really has none."], "caution": "The crystal's structure or ground state is in some doubt; see the notes after the results.", "values": {"sites": {"Cs1": {"Vzz_1e21_V_per_m2": 6.02, "asymmetry": 0.0, "isotope": "133Cs", "quadrupole_coupling_size_MHz": 0.499, "highest_NQR_line_MHz": 0.107}, "Cs2": {"Vzz_1e21_V_per_m2": -0.36, "asymmetry": 0.0, "isotope": "133Cs", "quadrupole_coupling_size_MHz": 0.03, "highest_NQR_line_MHz": 0.006}, "Mn1": {"Vzz_1e21_V_per_m2": -0.104, "asymmetry": 0.0, "isotope": "55Mn", "quadrupole_coupling_size_MHz": 0.831, "highest_NQR_line_MHz": 0.249}, "Mn2": {"Vzz_1e21_V_per_m2": -0.46, "asymmetry": 0.0, "isotope": "55Mn", "quadrupole_coupling_size_MHz": 3.66, "highest_NQR_line_MHz": 1.1}, "I": {"Vzz_1e21_V_per_m2": 30.4, "asymmetry": 0.04, "isotope": "127I", "quadrupole_coupling_size_MHz": 506, "highest_NQR_line_MHz": 152}, "Cl": {"Vzz_1e21_V_per_m2": -5.78, "asymmetry": 0.77, "Vzz_axis": "at right angles to c", "isotope": "35Cl", "quadrupole_coupling_size_MHz": 11.4, "highest_NQR_line_MHz": 6.25}}}, "structure": {"cell": {"a": 7.773, "c": 28.723}, "sites": [["Cs", "3a", 0, 0, 0], ["Cs", "6c", 0, 0, 0.2146], ["Mn", "3b", 0, 0, 0.5], ["Mn", "6c", 0, 0, 0.3939], ["I", "9e", 0.5, 0, 0], ["Cl", "18h", 0.1508, 0.8492, 0.5533]], "relaxed_in": "r²SCAN+U+rVV10 (U = 1.7 eV on Mn)", "starting_structure": "a calculated one, made by putting other elements into a structure from the Materials Project or the Crystallography Open Database and relaxing it with the learned potential PET-OMat"}, "ground_state": {"method": "r²SCAN+U+rVV10", "program": "dft", "energy_above_hull_meV_per_atom": 53, "magnetic_order": "antiferromagnetic"}, "notes_on_the_results": {"notes": ["By Löwdin's projections, Cl's p orbital along the axis of Vzz holds 1.91 electrons, and the two across it 1.84 each on average. These counts move charge from anions to cations, so they compare only between sites with like neighbours, and to about 0.03 electron. In our tests an imbalance of under 0.2 electron followed the gradient poorly.", "The remaining notes are on the crystal's structure and ground state.", "The ground state's band edges weren't searched for again with spin–orbit coupling, so its gap with that may be too wide."]}, "run_times": {"this_property": ["r²SCAN+U+rVV10 single point with electric field gradients (30 atoms, 49 k-points, spin-polarised): 68 s on 16 vCPUs (Intel Xeon).", "r²SCAN+U+rVV10 single point (30 atoms, 49 k-points, spin-polarised): 65 s on 16 vCPUs (Intel Xeon).", "Together these used 35 vCPU-minutes."]}}